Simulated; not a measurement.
{"formula": "IrP3", "space_group": "Im-3", "property": "surface energy and band edges", "of": {"face": "(1 0 0)", "terminations": ["P, with P at 1.15 Å and Ir at 2.01 Å beneath it as cut", "P, with Ir at 0.86 Å beneath it as cut"]}, "method": {"name": "r²SCAN on a slab", "program": "dft"}, "notes": ["The slab's two sides differ, so its energy and stress are their means, and any pair of numbers is in the order of the terminations.", "The slab is bare and stoichiometric. A learned potential (PET-OMat) chose its cut.", "The values leave out spin–orbit coupling."], "caution": "Some of these results are doubtful; see the notes after them.", "values": {"mean_surface_energy_J_per_m2": null, "ionisation_energy_eV": null, "electron_affinity_eV": null}, "structure": {"cell": {"a": 8.043}, "sites": [["Ir", "8c", 0.25, 0.25, 0.25], ["P", "24g", 0, 0.1392, 0.3542]], "relaxed_in": "r²SCAN", "starting_structure": "a calculated one from the Materials Project", "slab": {"atoms": 80, "thickness_A": 20.1, "surface_cell": {"a": 8.04, "b": 8.04, "gamma": 90.0}}}, "ground_state": {"method": "r²SCAN", "program": "dft", "energy_above_hull_meV_per_atom": 0, "magnetic_order": "none"}, "notes_on_the_results": {"notes": ["As cut, the slab has an electric field inside, from a polar cut or from charge that passes between its sides, and it wasn't relaxed. Another termination of this face needn't have one. Such a field tilts a slab's levels, and makes its energy depend on its thickness. So its figures are unreliable, and none is given as a value.", "The cut breaks 6.2 Ir–P (2.35 Å) and 6.2 P–P (2.24 to 2.35 Å) bonds per nm², for the two new faces together.", "The remaining notes are on the crystal's structure and ground state.", "In r²SCAN, a gap as narrow as this crystal's is often half the real one, or less."], "on_the_method": {"known_error": "None applies, since it gives no value."}}, "run_times": {"this_property": ["The learned potential PET-OMat, first guess at the structure, which DFT may not use (16 atoms): 7 s on 4 vCPUs (Intel Xeon).", "The learned potential PET-OMat, screening and relaxations of candidate slabs, 3 runs (at most 128 atoms): from 1.8 min (1 face) to 6.2 min (8 faces) on 16 vCPUs (AMD EPYC), summing to 11 min.", "r²SCAN single point, 27 runs: from 11 s (48 atoms, 9 k-points, cell with vacuum) to 6.6 min (96 atoms, 40 k-points, cell with vacuum) on 16 vCPUs, summing to 53 min.", "r²SCAN single point, 4 runs: from 27 s (16 atoms, 150 k-points) to 39 s (16 atoms, 224 k-points) on 4 vCPUs (AMD EPYC), summing to 2.1 min.", "r²SCAN relaxation in a fixed cell, 15 runs (cell with vacuum): from 24 s (32 atoms, 16 k-points, 6 steps) to 3.8 min (96 atoms, 15 k-points, 6 steps) on 16 vCPUs (AMD EPYC), summing to 26 min.", "HSE06 single point with band energies (16 atoms, 4×4×4 k-mesh, bands at 2 k-points): 39 s on 16 vCPUs (AMD EPYC).", "r²SCAN single point with band energies, 2 runs (16 atoms, bands at 1 k-point): 6 s (4×4×4 k-mesh) and 8 s (5×5×5 k-mesh) on 4 vCPUs (AMD EPYC).", "r²SCAN single point with band energies (96 atoms, 49 k-points, bands at 15 k-points, cell with vacuum): 6.8 min on 16 vCPUs (AMD EPYC).", "HSE06 single point, 3 runs (cell with vacuum): from 9.0 min (32 atoms, 9 k-points) to 56 min (64 atoms, 6 k-points) on 16 vCPUs (AMD EPYC), summing to 75 min.", "HSE06 single point, 2 runs (64 atoms, 9 k-points, cell with vacuum): 50 to 51 min each on 32 vCPUs (AMD EPYC).", "Together these used 100 vCPU-hours.", "These runs were for 6 cuts of its faces together."]}}